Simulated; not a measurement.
{"formula": "PtCuZn3Sn2", "space_group": "P6_3/mmc", "property": "plasma frequency and Fermi velocity", "method": {"name": "r²SCAN", "program": "The DFT code and BoltzTraP2 26.3.1", "known_error": "In our tests on 28 metals, its plasma frequencies missed the measured ones by 13% in the median and were mostly too high, most of all in the magnets Fe and FeSn, at 1.7 and 2.6 times the measured."}, "notes": ["BoltzTraP2 interpolated the bands from 2979 irreducible k-points. The sums over the Fermi surface are at 300 K, without spin–orbit coupling. The plasma frequency is Drude's, unscreened. All electrons are taken to have one mean free path λ, which isn't calculated. Correlations that make electrons heavier are left out.", "The remaining notes are on the crystal's structure and ground state.", "r²SCAN puts grey tin, the reference for Sn, about 0.1 eV per atom too far below white tin, the metal (against the real difference in Mehl et al., arXiv:2010.07168). So a metal's formation energy can be about 0.1 eV too high for each Sn atom, as our fit to measured intermetallics also finds, with a wide scatter. That changes its energy above the hull only where elemental Sn is a competing phase."], "structure": {"cell": {"a": 4.295, "c": 15.398}, "sites": [["Pt", "2a", 0, 0, 0], ["Cu", "2c", "1/3", "2/3", 0.25], ["Zn", "2d", "1/3", "2/3", 0.75], ["Zn", "4e", 0, 0, 0.1706], ["Sn", "4f", "1/3", "2/3", 0.0743]], "relaxed_in": "r²SCAN", "starting_structure": "a calculated one, made by putting other elements into a structure from the Materials Project or the Crystallography Open Database and relaxing it with the learned potential PET-OMat"}, "values": {"plasma_frequency_eV": 5.54, "rms_fermi_velocity_1e5_m_per_s": 9.15, "resistivity_times_mean_free_path_1e-16_ohm_m2": 16.5, "lowest_plasma_frequency_eV": 4.16, "highest_plasma_frequency_eV": 6.11, "resistivity_times_mean_free_path_along_best_axis_1e-16_ohm_m2": 14.0, "resistivity_times_mean_free_path_along_worst_axis_1e-16_ohm_m2": 25.7}, "ground_state": {"method": "r²SCAN", "program": "dft", "energy_above_hull_meV_per_atom": 49, "magnetic_order": "none"}, "notes_on_the_results": {"notes": ["The plasma frequency is 6.11 eV in the ab plane and 4.16 along c, with a root mean square of 5.54. On their own k-mesh, these sums have 0.25 states per eV and atom at the Fermi level.", "The resistivity times λ is 14.0 × 10⁻¹⁶ Ω m² in the ab plane and 25.7 along c, with a harmonic mean of 16.5."]}, "run_times": {"this_property": ["r²SCAN single point with band energies (14 atoms, 243 k-points, bands at 32 k-points): 23 s on 4 vCPUs (AMD EPYC).", "r²SCAN single point with band energies, 13 runs (14 atoms, 243 k-points): from 10 s (bands at 81 k-points) to 45 s (bands at 455 k-points) on 16 vCPUs, summing to 6.7 min.", "BoltzTraP2, band interpolation and Boltzmann transport, 6 runs (14 atoms, 10 bands): from 10 s (32 irreducible k-points) to 86 s (2,979 irreducible k-points) on 4 vCPUs (AMD EPYC), summing to 2.9 min.", "Together these used 2.0 vCPU-hours."]}}